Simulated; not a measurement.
{"formula": "HfTi2Pd4Sb4", "space_group": "I-42m", "property": "Bader charges", "method": {"name": "r²SCAN, with Bader's analysis of the density", "program": "our DFT code", "known_error": "In our tests on over 100 crystals, our DFT code's and VASP's mean charges of an element differed by 0.01 e in the median, and by about 0.3 e at most, in perchlorates, where our DFT code's match a calculation with all the electrons."}, "notes": ["Sites are numbered by element in the order of the structure's list, and are given only where an element's atoms differ by 0.05 e or more.", "A Bader charge is not an oxidation state: in a salt it's usually smaller, and in an alloy it also counts how the atoms share the space.", "Our own script averages the atoms' charges, and gives any maximum of the density on a bond between two like atoms of a non-metal or metalloid to those atoms.", "The values leave out spin–orbit coupling."], "caution": "The crystal's structure or ground state is in some doubt; see the notes after the results.", "values": {"mean_charges_e": {"Hf": 1.75, "Ti": 1.49, "Pd": -1.03, "Sb": -0.16}, "charges_of_unlike_sites_e": {"Sb1": -0.25, "Sb2": -0.06}, "mean_basin_volumes_Å3": {"Hf": 14.7, "Ti": 11.5, "Pd": 22.4, "Sb": 27.8}}, "structure": {"cell": {"a": 6.233, "c": 12.271}, "sites": [["Hf", "2a", 0, 0, 0], ["Ti", "4d", 0, 0.5, 0.25], ["Pd", "8i", 0.2405, 0.2405, 0.1317], ["Sb", "4c", 0, 0.5, 0], ["Sb", "4e", 0, 0, 0.2608]], "relaxed_in": "r²SCAN", "starting_structure": "a calculated one from the Open Quantum Materials Database"}, "ground_state": {"method": "r²SCAN", "program": "our DFT code", "energy_above_hull_meV_per_atom": 5, "magnetic_order": "none"}, "notes_on_the_results": {"notes": ["The remaining notes are on the crystal's structure and ground state.", "Without spin–orbit coupling, a narrow gap in r²SCAN of a compound of Sb, Te, Hg or Tl can be too wide as well as too narrow."]}, "run_times": {"this_property": ["Our DFT code, r²SCAN single point with Bader charges (11 atoms, 144 k-points): 26 s on 4 vCPUs (AMD EPYC)."]}}